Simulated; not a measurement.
{"formula": "C30H46", "space_group": "P-1", "property": "orbital make-up of the electronic states", "method": {"name": "r²SCAN+rVV10, with Löwdin's projections of the states", "program": "our DFT code", "known_error": "In our tests on 61 crystals, our DFT code and VASP agreed within 0.05 eV on a centre and 1 point on a share nine times in ten, but another choice of orbitals often changes a share by 10 to 60% of itself, and typically moves a centre by 0.1 eV, or by 0.3 for an early metal's d and 0.7 for a metal's p."}, "notes": ["Our DFT code projects the states on free atoms' orbitals, made orthogonal by Löwdin's method, and our own script averages over energy, so counts and shares are approximate.", "A shell's centre is the mean energy of the middle 80% of its filled states, over all its element's atoms, and its marks are the means around their 10% and 90% points. Its count includes its share of the bonds, so a formally empty shell has one too.", "Energies are from the valence-band top, and states are counted down to −12 eV, or −17 for C 2p. A shell may have gaps between its marks, so its centre is a mean and needn't be a level. Weight in a distant band can pull a mark far out, and the centre too.", "The shares of the highest filled and the lowest empty state are means over any states that are degenerate with them. Those within 0.3 eV can differ, since a flatter band nearby can outweigh that state.", "The rest of the states lies in shells that aren't named, such as most elements' outer s, or in no orbital, as between the atoms.", "The remaining notes are on the crystal's structure and ground state.", "In a crystal of molecules, the gap in r²SCAN+rVV10 was typically 35 to 45% narrower than by G₀W₀ in our tests."], "values": {"filled_shells": {"C 2p": {"electrons_per_atom": 3.2, "centre_eV": -4.8, "lower_mark_eV": -10.6, "upper_mark_eV": -1.7}, "H 1s": {"electrons_per_atom": 0.7, "centre_eV": -4.82, "lower_mark_eV": -9.7, "upper_mark_eV": -2.1}}, "shares_within_0.3_eV_of_the_valence_band_top_percent": {"C 2p": 93, "H 1s": 4, "the rest": 2}, "shares_within_0.3_eV_of_the_conduction_band_bottom_percent": {"C 2p": 87, "H 1s": 4, "the rest": 10}, "shares_of_the_highest_filled_state_percent": {"C 2p": 93, "H 1s": 6, "the rest": 2}, "shares_of_the_lowest_empty_state_percent": {"C 2p": 87, "H 1s": 3, "the rest": 10}}, "structure": {"cell": {"a": 5.928, "b": 9.823, "c": 10.393, "alpha": 90.46, "beta": 95.21, "gamma": 105.98}, "sites": [["C", "2i", 0.0335, 0.4539, 0.3758], ["C", "2i", 0.0568, 0.3953, 0.2441], ["C", "2i", 0.0543, 0.8297, 0.9633], ["C", "2i", 0.1269, 0.6306, 0.5473], ["C", "2i", 0.1572, 0.2667, 0.2542], ["C", "2i", 0.1546, 0.7025, 0.9741], ["C", "2i", 0.1652, 0.5891, 0.4245], ["C", "2i", 0.1806, 0.2085, 0.1209], ["C", "2i", 0.1789, 0.644, 0.8413], ["C", "2i", 0.2, 0.114, 0.7], ["C", "2i", 0.2593, 0.2703, 0.7408], ["C", "2i", 0.3444, 0.6865, 0.3475], ["C", "2i", 0.4107, 0.8432, 0.3905], ["C", "2i", 0.4236, 0.0661, 0.6993], ["C", "2i", 0.4302, 0.3619, 0.6541], ["H", "2i", 0.0322, 0.8675, 0.0593], ["H", "2i", 0.0402, 0.184, 0.3067], ["H", "2i", 0.037, 0.6196, 0.0262], ["H", "2i", 0.0779, 0.0491, 0.7629], ["H", "2i", 0.0993, 0.305, 0.7388], ["H", "2i", 0.1091, 0.0986, 0.6018], ["H", "2i", 0.1804, 0.4765, 0.1938], ["H", "2i", 0.1806, 0.917, 0.9207], ["H", "2i", 0.2266, 0.7349, 0.5856], ["H", "2i", 0.2511, 0.1166, 0.1303], ["H", "2i", 0.2469, 0.5511, 0.8505], ["H", "2i", 0.2523, 0.879, 0.3946], ["H", "2i", 0.2662, 0.6807, 0.2469], ["H", "2i", 0.3097, 0.2894, 0.073], ["H", "2i", 0.3094, 0.7241, 0.7937], ["H", "2i", 0.3283, 0.2965, 0.3122], ["H", "2i", 0.3261, 0.7315, 0.0315], ["H", "2i", 0.3393, 0.2845, 0.8414], ["H", "2i", 0.3453, 0.355, 0.5551], ["H", "2i", 0.3808, 0.9541, 0.6692], ["H", "2i", 0.4734, 0.4733, 0.6851], ["H", "2i", 0.5018, 0.8573, 0.4885], ["H", "2i", 0.4874, 0.9245, 0.2022]], "relaxed_in": "r²SCAN+rVV10", "starting_structure": "a measured one from the Crystallography Open Database"}, "ground_state": {"method": "r²SCAN+rVV10", "program": "our DFT code", "energy_above_hull_meV_per_atom": 60, "magnetic_order": "none"}, "run_times": {"this_property": ["Our DFT code, r²SCAN+rVV10 single point with density of states (76 atoms, 45 k-points, 360-point k-mesh for the density of states): 2.2 min on 16 vCPUs (AMD EPYC)."]}}